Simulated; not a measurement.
{"formula": "Ag7PdF12", "space_group": "R-3", "property": "relaxed structure and formation energy", "method": {"name": "r²SCAN", "program": "dft", "known_error": "On oxides and halides in our tests, it missed measured formation enthalpies by 0.07 eV per atom and volumes by 1% on average. Its competing phases and elements may have used any of our builds. Put on one zero, their energies agreed within 0.13 meV per atom in nine of ten, but about one magnetic run in fifty ended in another state."}, "notes": ["A learned potential took the relaxation's first steps, and DFT finished it. No distortion of lower symmetry was looked for, except any that an order of spins or orbitals brings, so the crystal may be unstable against one.", "The hull is built from a list of measured and predicted phases of these elements, in the same method. Most of those were relaxed by a learned potential and then loosely by DFT, which in a few left the potential's cell as it was.", "In our tests the cohesive energies of 22 transition metals missed by 0.4 eV per atom on average, and a compound carries its elements' errors in proportion.", "The states at the Fermi level are averaged over about 0.1 eV.", "A label such as Ag1 counts that element's sites, in the structure's order.", "The formation energy is relative to fcc Ag, fcc Pd (ferromagnetic in r²SCAN, unlike the real metal; the moments lower that metal by about 10 meV per Pd atom) and F₂ molecules.", "Our list of phases has no other structure of this formula, so none was compared.", "Without a U, r²SCAN can turn an insulating oxide or halide with moments into a metal.", "r²SCAN can give a metal moments that are too large, or that the real one lacks, and can choose the wrong order."], "caution": "Some of these results are doubtful; see the notes after them.", "values": {"formation_energy_eV_per_atom": -1.245, "energy_above_hull_meV_per_atom": 67, "cohesive_energy_eV_per_atom": 2.98, "band_gap_eV": 0.0, "states_at_fermi_level_per_eV_per_atom": 0.24, "unenhanced_sommerfeld_coefficient_mJ_per_K2_per_mol_of_atoms": 0.57, "density_g_per_cm3": 6.07, "volume_Å3_per_atom": 14.91, "magnetic_order": "ferromagnetic", "kind_of_order_is_decided_in_this_method": false, "net_moment_μB_per_formula_unit": 0.98, "dimensions_of_bonding": 3, "is_polar": false, "nearest_neighbours_Å": {"Pd–F": 1.95, "Ag–F": 2.17}, "neighbours": {"Ag1": "6 F at 2.62 Å", "Ag2": "6 F at 2.17 to 2.66 Å and 3 Ag (1 at 2.95 and 2 at 3.03 Å)", "Pd": "6 F at 1.95 Å [PdF₆ octahedron]", "F1": "1 Pd at 1.95 Å and 3 Ag (1 at 2.46, 1 at 2.59 and 1 at 2.62 Å)", "F2": "4 Ag (3 at 2.17 to 2.35 and 1 at 2.66 Å)"}, "shortest_distances_of_other_pairs_Å": {"Ag–Pd": 3.29}, "lowest_mixture_of_other_formulas": [{"formula": "Ag2PdF6", "space_group": "P4_2/mnm", "share_of_atoms": 0.45, "formation_energy_eV_per_atom": -1.435, "structure_is_from": "OQMD"}, {"formula": "Ag3F4", "space_group": "I-42d", "share_of_atoms": 0.35, "formation_energy_eV_per_atom": -1.241, "structure_is_by_analogy": true}, {"formula": "AgF", "space_group": "P6_3/mmc", "share_of_atoms": 0.2, "formation_energy_eV_per_atom": -1.159, "structure_is_from": "our own calculations"}], "energy_above_that_mixture_meV_per_atom": 67}, "structure": {"cell": {"a": 12.529, "c": 6.579}, "sites": [["Ag", "3a", 0, 0, 0], ["Ag", "18f", 0.0092, 0.4338, 0.8221], ["Pd", "3b", 0, 0, 0.5], ["F", "18f", -0.0072, 0.1204, 0.3202], ["F", "18f", 0.0545, 0.6241, 0.7901]], "relaxed_in": "r²SCAN", "before_relaxation": {"source": "a calculated one from the Alexandria database", "space_group": "R-3", "cell": {"a": 12.804, "c": 6.797}, "sites": [["Ag", "3a", 0, 0, 0], ["Ag", "18f", 0.0068, 0.4337, 0.8256], ["Pd", "3b", 0, 0, 0.5], ["F", "18f", 0.0014, 0.1246, 0.3201], ["F", "18f", 0.0433, 0.6169, 0.7695]]}}, "notes_on_the_results": {"notes": ["Through its 6 F, Ag1 shares faces with 2 Pd, and corners with 12 Ag (Ag–F–Ag 96 to 147°). Through its 6 F, Ag2 shares faces with 2 Ag, an edge with 1 Ag, and corners with 8 Ag (Ag–F–Ag 96 to 151°) and 2 Pd. Through its 6 F, Pd shares faces with 2 Ag, and corners with 12 Ag.", "The AgF in the mixture lies 20 meV per atom below a measured form, which is in space group Fm-3m (COD 9008598).", "The magnetic order is undecided, since the lowest states are too close to rank with confidence.", "Its Fermi level lies about 0.3 eV below a gap of about 0.4 eV, with 1 hole between them for every 20 atoms."]}, "run_times": {"relaxation_and_ground_state": ["The learned potential PET-MAD, first guess at the structure, which DFT may not use (20 atoms): 13 s on 4 vCPUs (AMD EPYC).", "r²SCAN single point, 2 runs (20 atoms): 18 s (112 k-points, light settings) and 20 s (32 k-points, spin-polarised) on 4 vCPUs (AMD EPYC).", "r²SCAN single point, 11 runs: from 6 s to 45 s (both of those: 20 atoms, 112 k-points, spin-polarised, light settings) on 16 vCPUs (AMD EPYC), summing to 3.2 min.", "r²SCAN relaxation (20 atoms, 135 k-points, spin-polarised, 9 steps): 37 s on 16 vCPUs (AMD EPYC).", "r²SCAN single point with band energies, 3 runs (20 atoms, 320 k-points, spin-polarised): from 28 s (bands at 21 k-points) to 91 s (bands at 168 k-points) on 16 vCPUs (AMD EPYC), summing to 2.6 min.", "Together these used 1.8 vCPU-hours."]}}